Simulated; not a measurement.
{"material": "amorphous SiO₂/largely crystalline HfO₂ with an oxide layer of 75% Lu and 25% P", "family": "dipole layers between amorphous silica and largely crystalline hafnia", "design": {"dopant": "Lu", "codopant": "P", "share": 25}, "added_cations_1e14_per_cm2": {"Lu": 5.44, "P": 1.81}, "method": "Learned potentials made this structure. NEP89 quenched the two films, and PET-MAD relaxed them, and then, with every mass set to 25 u, melted the middle of the stack at 5000 K, held it at 3200 K for 4.5 ps, cooled it to 1400 K in 9 ps and then to 100 K, and relaxed it. r²SCAN at 500 eV (PAW, Γ point, dipole correction) then relaxed it for up to 12 steps, towards 0.12 eV/Å. Atoms tagged 0 stayed where the potentials put them, and those tagged 2 moved as one body. The undoped stacks' and crystalline oxides' values were calculated beforehand in the DFT code, with the same PAW files. A threshold shift is the vacuum step of a blank, which is the same stack with a layer of HfO₂, less this stack's. In trials with P alone, no chain of bonds joined the silica to the hafnia in 3 of 16 cells. The shift of such a cell is that of two separate faces with the oxide between them, and not of a bonded gate stack.", "check_against_measurements": "This method missed its check: for six elements, differences between mean shifts were 0.32 V off, where 0.25 was allowed and predicting no change gives 0.44. That supports a large change's direction, and not its size. The other quantities are unchecked. No measured shift was compared for Lu. No measured shift was compared for P.", "limits": "There is no silicon channel, gate metal or fixed charge, and the layer was put at the interface by hand. The potentials have no explicit long-range electrostatics. PET-MAD's energies favour large dipoles more than r²SCAN's do, so it probably exaggerates differences between layers. The slab's free faces can set its gap. The melt's height is fixed by an assumed volume for each oxide, which the added thickness mostly repeats.", "note": "This is one small glass. Its step scatters from glass to glass by 0.6 to 1.2 V, depending on the layer, so only the mean of many is a prediction. A state's shares are as the DFT code divides it among the atoms, and another division would give other shares.", "zero_of_the_shifts": "The blank only adds HfO₂ to HfO₂, which should shift nothing, yet its vacuum step lies 0.26 ± 0.05 V from that of the stack with no layer, for an unknown cause. So the zero of these shifts is unsure by about that much, and those from the blank were mostly more negative than the measured ones.", "threshold_shift_of_all_cells_V": {"mean": -0.301, "standard_error": 0.088, "cells": 125, "mean_from_the_stack_with_no_layer": -0.046}, "r2SCAN": {"vacuum_step_hafnia_less_silica_eV": -1.436, "slab_gap_eV": 4.324, "highest_filled_state_shares": {"O": 0.93, "Si": 0.02, "Hf": 0.01, "Lu": 0.03, "P": 0.01}, "lowest_empty_state_shares": {"O": 0.39, "Si": 0.0, "Hf": 0.6, "Lu": 0.01, "P": 0.0}, "threshold_shift_V": -0.388, "largest_force_left_eV_per_angstrom": 0.66, "dopants": {"Lu": {"effective_coordination_number": 4.85, "oxygen_bond_angstrom": 2.187, "share_of_its_oxygens_on_Si": 0.33, "share_of_its_oxygens_on_Hf": 0.5}, "P": {"effective_coordination_number": 3.89, "oxygen_bond_angstrom": 1.539, "share_of_its_oxygens_on_Si": 0.12, "share_of_its_oxygens_on_Hf": 0.38}}, "Si_O_Si_bridges": 43, "oxygens_on_one_Si": 10, "O_O_bonds": 0}, "structure_from_the_learned_potentials": {"cell_angstrom": [10.5, 10.5, 29.0], "elements": "O Si O O O O O O Si Si O O O Si O O O Si O O Si O O O Si Si O Si Si Si Si O O O O O O Si Si O Si O Si O O O O O Si Si O O O Si O O O Si O O Si O Si O O Si Si O O O O O Hf O O O Hf O O O O O O O O O Hf O Hf O O O O O O O Hf O O O O O Hf O Hf O O O Hf O Hf Hf Hf O O O Hf O Hf Hf O O O Hf Hf O Hf O Hf O O Hf O O O Hf O Hf Hf Hf O Hf O O O O Lu O O O O O Lu O Lu Lu O Lu O O Lu O P O O P", "tags": "1100001100011111010100011011000110001000100101011100010010010101011010002121112222112222121221221112211112122222121211112112212221221111121221111111111111111111111111", "positions_angstrom": [[0.172, 4.366, 11.719], [0.819, 1.102, 9.13], [7.84, 9.416, 5.502], [8.157, 5.403, 7.291], [1.144, 0.239, 5.749], [3.814, 4.537, 5.489], [6.051, 8.947, 10.364], [6.585, 0.935, 9.615], [5.002, 1.686, 6.024], [2.759, 5.348, 6.452], [5.724, 2.92, 5.278], [3.725, 1.096, 11.445], [4.201, 10.302, 9.134], [3.33, 10.4, 10.466], [5.341, 7.124, 12.286], [3.674, 9.116, 11.483], [7.448, 3.324, 8.8], [9.371, 5.295, 11.308], [1.737, 1.59, 7.871], [0.562, 9.216, 12.272], [8.158, 5.497, 5.664], [0.932, 2.723, 5.551], [3.029, 6.828, 5.87], [9.217, 5.047, 9.668], [7.505, 9.499, 13.544], [9.995, 9.21, 8.554], [9.719, 8.678, 10.022], [1.258, 3.259, 11.289], [6.322, 9.556, 6.068], [4.019, 7.942, 6.486], [8.679, 4.283, 8.342], [4.881, 5.571, 9.92], [5.983, 9.541, 12.958], [1.177, 5.092, 6.351], [6.14, 9.698, 7.686], [0.122, 8.522, 5.506], [1.744, 2.356, 12.566], [4.744, 5.787, 8.348], [5.435, 4.437, 5.733], [9.903, 0.354, 8.604], [5.258, 8.618, 11.782], [5.652, 0.36, 5.408], [0.051, 3.935, 6.128], [7.197, 7.203, 17.169], [9.838, 3.474, 7.523], [4.673, 4.232, 12.127], [8.956, 8.503, 7.542], [1.756, 0.076, 10.064], [9.838, 8.431, 11.632], [6.16, 2.352, 8.932], [4.578, 7.365, 7.923], [5.369, 8.294, 5.654], [9.338, 4.465, 5.175], [7.853, 7.122, 15.629], [8.583, 6.984, 5.264], [2.973, 9.179, 6.395], [0.536, 2.335, 10.135], [1.333, 9.26, 6.352], [5.412, 1.902, 7.569], [4.991, 3.03, 9.811], [9.041, 8.372, 5.92], [6.774, 6.095, 14.996], [1.845, 1.586, 6.251], [7.779, 0.561, 14.073], [5.596, 4.886, 7.295], [4.217, 4.219, 10.582], [5.813, 10.056, 9.206], [3.397, 1.702, 5.841], [8.481, 9.032, 12.362], [3.217, 5.222, 8.035], [0.969, 8.95, 7.909], [6.674, 5.241, 5.034], [6.47, 7.728, 23.539], [9.434, 1.129, 18.092], [10.427, 5.99, 23.913], [1.248, 5.811, 20.173], [8.136, 5.947, 18.498], [9.184, 5.953, 20.324], [2.369, 9.486, 23.96], [5.174, 9.477, 23.909], [2.687, 4.23, 22.136], [10.468, 4.241, 21.95], [4.076, 2.534, 20.178], [4.333, 7.466, 18.154], [2.369, 5.98, 23.954], [7.943, 0.731, 22.149], [6.469, 0.729, 23.536], [7.615, 9.482, 23.966], [0.067, 4.154, 19.85], [10.474, 0.733, 21.953], [6.716, 4.508, 17.871], [10.419, 2.493, 23.904], [2.693, 0.731, 22.145], [1.968, 7.974, 19.331], [5.224, 7.723, 21.951], [7.946, 7.736, 22.155], [2.711, 2.57, 18.621], [4.104, 4.463, 18.281], [6.315, 1.159, 16.065], [5.216, 4.227, 21.943], [2.363, 2.485, 23.955], [6.502, 2.33, 19.344], [5.538, 0.599, 19.848], [9.785, 9.463, 20.202], [2.709, 6.031, 18.787], [10.476, 7.747, 21.96], [3.29, 9.627, 16.29], [7.94, 4.237, 22.143], [3.807, 5.98, 22.426], [7.61, 2.482, 23.954], [9.058, 5.986, 22.439], [1.219, 4.234, 23.533], [2.891, 9.454, 18.379], [5.222, 0.724, 21.948], [1.242, 2.551, 20.05], [5.172, 5.973, 23.905], [5.42, 7.787, 19.868], [8.13, 2.658, 15.48], [0.089, 7.611, 19.871], [0.263, 5.388, 16.659], [5.168, 2.481, 23.902], [1.189, 8.947, 17.069], [3.184, 2.351, 16.681], [1.225, 7.736, 23.543], [1.22, 0.734, 23.538], [4.084, 5.985, 20.347], [3.809, 9.481, 22.432], [7.615, 5.978, 23.964], [9.053, 2.486, 22.43], [9.938, 6.907, 18.129], [10.425, 9.494, 23.924], [3.804, 2.481, 22.425], [4.459, 0.454, 18.162], [6.575, 6.102, 19.816], [4.016, 9.462, 20.254], [4.273, 0.918, 16.074], [0.94, 4.773, 14.997], [6.465, 4.23, 23.531], [10.422, 0.881, 19.708], [9.062, 9.486, 22.444], [2.694, 7.733, 22.148], [5.498, 4.189, 19.704], [9.236, 2.558, 20.327], [1.831, 0.584, 18.768], [7.99, 5.007, 12.061], [1.179, 10.462, 15.029], [8.02, 2.547, 17.71], [9.279, 6.41, 15.711], [9.366, 4.309, 18.033], [1.474, 4.237, 18.206], [2.098, 6.315, 16.814], [6.564, 9.424, 19.696], [5.341, 5.756, 16.648], [7.734, 8.547, 14.844], [6.206, 5.42, 13.067], [2.477, 6.061, 14.688], [2.041, 8.164, 14.695], [1.8, 0.181, 13.016], [9.866, 6.809, 11.717], [2.61, 3.976, 10.633], [4.059, 2.376, 12.985], [3.642, 0.767, 14.224], [7.105, 1.76, 14.835], [6.087, 2.467, 13.937], [4.328, 5.212, 14.911], [1.796, 9.265, 15.719]]}, "structure_after_r2SCAN": {"cell_angstrom": [10.5, 10.5, 29.0], "elements": "O Si O O O O O O Si Si O O O Si O O O Si O O Si O O O Si Si O Si Si Si Si O O O O O O Si Si O Si O Si O O O O O Si Si O O O Si O O O Si O O Si O Si O O Si Si O O O O O Hf O O O Hf O O O O O O O O O Hf O Hf O O O O O O O Hf O O O O O Hf O Hf O O O Hf O Hf Hf Hf O O O Hf O Hf Hf O O O Hf Hf O Hf O Hf O O Hf O O O Hf O Hf Hf Hf O Hf O O O O Lu O O O O O Lu O Lu Lu O Lu O O Lu O P O O P", "tags": "1100001100011111010100011011000110001000100101011100010010010101011010002121112222112222121221221112211112122222121211112112212221221111121221111111111111111111111111", "positions_angstrom": [[0.293, 4.483, 11.747], [0.795, 1.126, 9.12], [7.84, 9.416, 5.502], [8.157, 5.403, 7.291], [1.144, 0.239, 5.749], [3.814, 4.537, 5.489], [5.944, 8.942, 10.346], [6.666, 0.903, 9.589], [5.002, 1.686, 6.024], [2.759, 5.348, 6.452], [5.724, 2.92, 5.278], [3.47, 1.216, 11.514], [4.22, 10.469, 9.161], [3.29, 10.537, 10.458], [5.075, 7.052, 12.062], [3.539, 9.186, 11.393], [7.448, 3.324, 8.8], [9.483, 5.352, 11.226], [1.737, 1.59, 7.871], [0.174, 9.503, 12.065], [8.158, 5.497, 5.664], [0.932, 2.723, 5.551], [3.029, 6.828, 5.87], [9.323, 5.032, 9.621], [7.205, 8.936, 13.621], [9.995, 9.21, 8.554], [9.464, 8.652, 9.953], [1.296, 3.29, 11.278], [6.322, 9.556, 6.068], [4.019, 7.942, 6.486], [8.679, 4.283, 8.342], [4.933, 5.438, 9.9], [5.748, 9.335, 12.976], [1.177, 5.092, 6.351], [6.14, 9.698, 7.686], [0.122, 8.522, 5.506], [1.667, 2.578, 12.712], [4.744, 5.787, 8.348], [5.435, 4.437, 5.733], [9.903, 0.354, 8.604], [5.057, 8.58, 11.69], [5.652, 0.36, 5.408], [0.051, 3.935, 6.128], [6.347, 6.277, 17.056], [9.838, 3.474, 7.523], [4.796, 4.008, 12.079], [8.956, 8.503, 7.542], [1.715, 0.085, 10.019], [9.63, 8.428, 11.558], [6.197, 2.306, 8.912], [4.578, 7.365, 7.923], [5.369, 8.294, 5.654], [9.338, 4.465, 5.175], [7.018, 6.284, 15.544], [8.583, 6.984, 5.264], [2.973, 9.179, 6.395], [0.541, 2.349, 10.172], [1.333, 9.26, 6.352], [5.412, 1.902, 7.569], [4.978, 2.901, 9.766], [9.041, 8.372, 5.92], [5.854, 5.411, 14.784], [1.845, 1.586, 6.251], [7.622, -0.167, 14.425], [5.596, 4.886, 7.295], [4.251, 4.074, 10.558], [5.804, 10.075, 9.2], [3.397, 1.702, 5.841], [8.212, 8.587, 12.417], [3.217, 5.222, 8.035], [0.969, 8.95, 7.909], [6.674, 5.241, 5.034], [5.553, 6.658, 23.324], [8.659, -0.03, 17.899], [9.509, 4.92, 23.697], [0.404, 4.79, 19.938], [7.245, 4.954, 18.358], [8.333, 4.925, 20.132], [1.451, 8.416, 23.744], [4.256, 8.408, 23.693], [1.77, 3.161, 21.92], [9.55, 3.172, 21.734], [3.156, 1.491, 19.973], [3.498, 6.332, 17.892], [1.452, 4.91, 23.738], [7.026, -0.338, 21.933], [5.552, -0.341, 23.32], [6.698, 8.412, 23.75], [-0.776, 3.118, 19.664], [9.556, -0.337, 21.737], [5.822, 3.518, 17.717], [9.502, 1.423, 23.688], [1.775, -0.339, 21.929], [1.091, 6.961, 18.934], [4.306, 6.653, 21.735], [7.028, 6.666, 21.939], [1.824, 1.546, 18.428], [3.196, 3.393, 18.06], [5.801, 0.54, 16.074], [4.299, 3.158, 21.727], [1.446, 1.415, 23.739], [5.586, 1.283, 19.285], [4.717, -0.537, 19.686], [8.936, 8.396, 20.008], [1.817, 4.989, 18.479], [9.558, 6.677, 21.744], [3.015, 8.474, 15.858], [7.022, 3.167, 21.927], [2.89, 4.91, 22.21], [6.693, 1.412, 23.739], [8.14, 4.916, 22.223], [0.302, 3.164, 23.317], [2.147, 8.401, 17.999], [4.305, -0.346, 21.732], [0.365, 1.48, 19.875], [4.255, 4.904, 23.689], [4.523, 6.71, 19.676], [7.753, 1.947, 15.756], [-0.733, 6.573, 19.653], [-0.684, 4.321, 16.447], [4.251, 1.411, 23.686], [0.773, 7.966, 16.502], [2.469, 1.073, 16.63], [0.308, 6.666, 23.327], [0.302, -0.335, 23.322], [3.175, 4.926, 20.113], [2.891, 8.411, 22.216], [6.698, 4.909, 23.748], [8.135, 1.416, 22.214], [9.034, 5.936, 17.935], [9.508, 8.424, 23.708], [2.886, 1.412, 22.209], [3.843, -0.803, 17.93], [5.7, 5.045, 19.702], [3.154, 8.374, 20.024], [3.802, -0.088, 15.913], [-0.096, 3.597, 14.818], [5.548, 3.16, 23.315], [9.644, -0.224, 19.502], [8.144, 8.416, 22.228], [1.776, 6.664, 21.932], [4.568, 3.153, 19.512], [8.334, 1.498, 20.046], [1.055, -0.52, 18.574], [8.101, 5.033, 11.943], [1.157, 9.447, 14.534], [7.269, 1.489, 17.892], [8.357, 5.417, 15.537], [8.496, 3.343, 17.948], [0.575, 3.17, 18.0], [1.162, 5.187, 16.508], [5.748, 8.301, 19.64], [4.486, 4.745, 16.431], [7.132, 7.694, 14.705], [6.216, 5.452, 12.645], [1.542, 4.723, 14.331], [1.638, 6.923, 14.324], [1.607, 0.237, 12.871], [9.993, 6.842, 11.61], [2.638, 3.963, 10.614], [3.991, 2.374, 13.32], [3.38, 0.489, 14.107], [6.816, 1.077, 14.964], [6.044, 1.806, 13.885], [3.415, 3.864, 14.823], [1.56, 8.158, 15.2]]}, "run_times": ["melt and quench of 2 cells with the learned potential PET-MAD, 64 runs (166 atoms): 4,031 to 7,036 s each on 4 vCPUs (AMD EPYC).", "r²SCAN relaxation, 126 runs (166 atoms): 109 to 1,159 s each on 16 vCPUs (AMD EPYC, Intel Xeon).", "HSE06 single point, 4 runs (166 atoms): 487 to 1,197 s each on 16 vCPUs (AMD EPYC, Intel Xeon)."]}